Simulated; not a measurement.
{"formula": "CaMn(CO3)2", "space_group": "R-3", "property": "altermagnetism and spin splitting", "method": {"name": "r²SCAN+U (U = 1.7 eV on Mn)", "program": "dft", "known_error": "Its classing of a given order agreed with a second analysis for all 137 antiferromagnets in our tests, so it is as sure as the calculated order and structure."}, "notes": ["These values belong to the calculated collinear order, which may well not be the real one, and another order would have others.", "The remaining notes are on the crystal's structure and ground state.", "In our tests on oxides of divalent Mn or Ni, the gap in r²SCAN with a U was mostly too narrow, by up to 1.8 eV.", "r²SCAN+U can choose the wrong magnetic order, or give one to a crystal that really has none."], "values": {"is_altermagnet": false, "largest_spin_moment_within_a_sphere_μB": 4.3}, "structure": {"cell": {"a": 4.89, "c": 16.292}, "sites": [["Ca", "3a", 0, 0, 0], ["Mn", "3b", 0, 0, 0.5], ["C", "6c", 0, 0, 0.2454], ["O", "18f", 0.0194, 0.2722, 0.2462]], "relaxed_in": "r²SCAN+U (U = 1.7 eV on Mn)", "starting_structure": "a calculated one from the Open Quantum Materials Database"}, "ground_state": {"method": "r²SCAN+U", "program": "dft", "energy_above_hull_meV_per_atom": 0, "magnetic_order": "antiferromagnetic"}, "notes_on_the_results": {"notes": ["In the calculated order, spins are opposed in 2/3 of the Mn–Mn pairs at 4.89 Å and in 1/3 at 6.12 Å. The real crystal's pattern can be another.", "It isn't an altermagnet, since a translation takes one spin's atoms to the other's, which makes the two spins' bands the same at every k-point. None of the orders that were searched is one."]}}